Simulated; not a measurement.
{"formula": "La2Pd4AuGe3", "space_group": "P-4m2", "property": "electric field gradients and quadrupole couplings", "method": {"name": "r²SCAN", "program": "our DFT code", "known_error": "These runs use's own PAW data, which differ from the ground state's."}, "notes": ["The gradients are for atoms at rest. Vzz is the tensor's principal value of largest size. A coupling is the size of eQVzz/h, for the isotope's tabulated quadrupole moment Q (Stone, IAEA, INDC(NDS)-0833, 2021). A site's number counts its element's sites in the structure's order.", "Spin–orbit coupling is left out, which can move the gradients at and beside Au. In our tests it moved some heavy elements' by next to nothing, and Bi's in Bi₂Se₃ by over half."], "caution": "Some of these results are doubtful; see the notes after them.", "structure": {"cell": {"a": 4.39, "c": 10.323}, "sites": [["La", "2g", 0, 0.5, 0.2557], ["Pd", "1a", 0, 0, 0], ["Pd", "1b", 0.5, 0.5, 0], ["Pd", "2g", 0, 0.5, 0.6435], ["Au", "1c", 0.5, 0.5, 0.5], ["Ge", "1d", 0, 0, 0.5], ["Ge", "2g", 0, 0.5, 0.8788]], "relaxed_in": "r²SCAN", "starting_structure": "a calculated one from the Alexandria database"}, "values": {"sites": {"La": {"Vzz_1e21_V_per_m2": -2.65, "asymmetry": 0.37, "isotope": "139La", "quadrupole_coupling_size_MHz": 13.2, "highest_NQR_line_MHz": 2.79}, "Pd1": {"Vzz_1e21_V_per_m2": 3.0, "asymmetry": 0.0, "isotope": "105Pd", "quadrupole_coupling_size_MHz": 47.9, "highest_NQR_line_MHz": 14.4}, "Pd2": {"Vzz_1e21_V_per_m2": 3.33, "asymmetry": 0.0, "isotope": "105Pd", "quadrupole_coupling_size_MHz": 53.1, "highest_NQR_line_MHz": 15.9}, "Pd3": {"Vzz_1e21_V_per_m2": 4.92, "asymmetry": 0.32, "isotope": "105Pd", "quadrupole_coupling_size_MHz": 78.5, "highest_NQR_line_MHz": 23.1}, "Au": {"Vzz_1e21_V_per_m2": 14.9, "asymmetry": 0.0, "Vzz_axis": "along c", "isotope": "197Au", "quadrupole_coupling_size_MHz": 196, "highest_NQR_line_MHz": 98.2}, "Ge1": {"Vzz_1e21_V_per_m2": -7.43, "asymmetry": 0.0, "isotope": "73Ge", "quadrupole_coupling_size_MHz": 35.2, "highest_NQR_line_MHz": 5.87}, "Ge2": {"Vzz_1e21_V_per_m2": -1.68, "asymmetry": 0.53, "isotope": "73Ge", "quadrupole_coupling_size_MHz": 7.98, "highest_NQR_line_MHz": 1.3}}}, "ground_state": {"method": "r²SCAN", "program": "our DFT code", "energy_above_hull_meV_per_atom": 42, "magnetic_order": "none"}, "notes_on_the_results": {"notes": ["By Löwdin's projections in our DFT code, Au's d orbitals hold 9.66 electrons, and dxy + dx²−y² − (dxz + dyz)/2 − dz² is +0.01, with z along the axis of Vzz. These counts move charge from anions to cations, so they compare only between sites with like neighbours, and to about 0.03 electron. A positive imbalance makes Vzz more positive, but uneven p orbitals, which aren't counted, often outweigh it.", "The gradient at Pd1, Pd2 and Pd3 is what is left of large parts that cancel. In our repeats of gradients over 0.3 × 10²¹ V/m² that passed our other checks, our DFT code's and VASP's sizes differed by over a quarter at 3 of 36 sites of Pd.", "The gradient at Au is less sure than the known error says. Those of linear gold(I) were 11 to 38% too small, and those of square-planar gold(III) up to 1.9 mm/s off, most of all where the measured one is near zero.", "At La, Pd1, Pd2, Pd3, Ge1 and Ge2, a coarser mesh of k-points may change the gradient by up to a quarter, or by 0.04 × 10²¹ V/m² where it is small."]}, "run_times": {"this_property": ["Our DFT code, r²SCAN single point with electric field gradients (10 atoms, 1,960 k-points): 3.9 min on 4 vCPUs (Intel Xeon).", "Our DFT code, r²SCAN single point with electric field gradients on a coarser k-mesh as a check (10 atoms, 968 k-points): 86 s on 4 vCPUs (Intel Xeon).", "Our DFT code, r²SCAN single point (10 atoms, 432 k-points): 46 s on 4 vCPUs (AMD EPYC).", "Together these used 24 vCPU-minutes."]}}